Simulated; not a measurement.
{"molecule": "GeCl4(NMe3)", "what": "The cross section and rate for the ionisation of tetrachloro(trimethylamine)germanium by electrons, with its polarisability, in the gas", "formula": "C3H9Cl4GeN", "ligands": {"NMe3": "trimethylamine"}, "about": "Each species is calculated as one molecule in vacuum, in its lowest form found. Molecules are chosen to fill series, and some have never been made.", "series": ["The ions of MCl4(NMe3), in the gas", "The ions of GeCl4L (L neutral), in the gas"], "method": {"structure": "The lowest form found of the neutral, a singlet, from starts that the learned potential OrbMol-v2 proposed. It was relaxed in ωB97X-D3(BJ), in PySCF.", "cross_section": "The binary-encounter-Bethe (BEB) model of Kim and Rudd (Phys. Rev. A 50, 3954), a formula with no fitted constant, on the binding and kinetic energies of Hartree–Fock orbitals from PySCF 2.15.1. Those are in def2-TZVP. The level with the largest share (94%) of the orbital that ωB97X-D3(BJ)'s ion lacks is moved to ωB97M-V's vertical ionisation energy, as is any that lies above that, and the others keep Hartree–Fock's energies, which are often too deep. The rates depend strongly on those levels, so they're rougher than the peak. It's the total over all the ions that a collision gives, but leaves out excitation followed by autoionisation. Orbitals of like energies are listed together. Atoms beyond Ne have that basis uncontracted, and SBKJC core potentials, after Huo and Kim (Chem. Phys. Lett. 319, 576). Ionisation from those cores is left out.", "on_G₀W₀'s_levels": "The same sum, on ωB97X-D3(BJ)'s orbitals in that basis, with their binding energies from PySCF's G₀W₀ (density-fitted, by analytic continuation), and with no level moved. Each estimates a band of the photoelectron spectrum, without spin–orbit coupling, though beyond about 20 eV a real band often breaks up into satellites. Levels that DFT puts deeper than 40 eV only keep DFT's energies, and are marked so. A level's make-up is Löwdin's, in the free atoms' orbitals.", "dipole_and_polarisability": "ωB97M-V without its VV10 term, in PySCF, with all electrons in x2c-TZVPPall and diffuse functions. The polarisability is the electronic part alone, from the dipole in small static fields."}, "checks_against_measurements": ["On 13 measured peak cross sections of main-group molecules (etchants, CO2 and halides of Si, Ga, Ge and Sn), BEB on Hartree–Fock's levels is off by a mean of 1.54 Å² (20.6%), and it misses the limits that were set beforehand (20% in values, 50% in their differences, and 85% of those with the right sign). Its mean signed error is -9.8%, and its largest is 3.71 Å². Its differences between related molecules are 38% off, and 10 of the 11 that are clearly not zero have the right sign. On those 13, BEB on G₀W₀'s levels is off by 22.7%, and misses the limits too. On 7 more (alcohols, oxides of nitrogen and C2H2), which are too few to judge, the two are off by 12.5% and 20.6%, or 16.1% and 19.5% with a rough value for SiMe4.", "The rates, and the cross sections away from the peak, aren't checked.", "On 240 measured photoelectron bands up to 20 eV, of 50 small closed-shell molecules with no metal (matched in order), G₀W₀ is off by a mean of 0.24 eV (1.6%) and at most 1.0 eV, which passes the limit of 3% that was set beforehand. On 58 measured first bands of closed shells, many with heavy atoms, G₀W₀ is off by a mean of 0.15 eV (1.3%) and at most 0.5 eV, which passes the limit of 3% that was set beforehand. Radicals' aren't checked.", "On 16 measured polarisabilities (of hydrides, halides, three metallocenes and OsO4), ωB97M-V is off by a mean of 0.31 Å³ (3.6%), which passes the limit of 6% that was set beforehand, as do its trends. It had no case like this one, so this counts as unchecked."], "vertical_ionisation_energy_eV": {"ωB97M-V": 10.44, "PBE0-D3(BJ)": 10.0, "r²SCAN-D4": 9.67, "B2GP-PLYP-D3(BJ)": 10.4}, "Hartree–Fock_orbitals_[binding_eV,kinetic_eV,electrons]": [[11.5, 25.1, 4, "moved to the ionisation energy"], [11.7, 35.9, 2], [12.2, 28.4, 2], [12.6, 24.7, 2], [13.1, 23.7, 8], [14.4, 23.4, 2], [14.8, 32.6, 4], [15.2, 23.9, 4], [15.2, 29.1, 2], [16.2, 26.6, 4], [18.3, 30.6, 4], [18.5, 21.1, 2], [19.9, 22.4, 2], [23.4, 37.6, 2], [26.9, 36.8, 4], [28.5, 14.9, 2], [29.7, 14.5, 4], [30.7, 12.6, 2], [35.0, 45.6, 2], [306.9, 435.9, 6], [425.6, 602.0, 2]], "BEB_cross_section_Å²": {"12 eV": 0.456, "15 eV": 2.64, "20 eV": 8.31, "30 eV": 16.6, "50 eV": 23.6, "70 eV": 25.0, "100 eV": 24.2, "200 eV": 19.0, "500 eV": 11.0, "1000 eV": 6.61}, "its_peak": {"eV": 73, "Å²": 25.0}, "BEB_rate_coefficient_for_Maxwellian_electrons_m³_per_s": {"kT = 2 eV": {"value": 4e-16, "with_the_methods'_highest_and_lowest_ionisation_energies": [4e-16, 5.3e-16]}, "kT = 3 eV": {"value": 3.9e-15, "with_the_methods'_highest_and_lowest_ionisation_energies": [3.9e-15, 4.5e-15]}, "kT = 5 eV": {"value": 2.9e-14, "with_the_methods'_highest_and_lowest_ionisation_energies": [2.9e-14, 3.1e-14]}, "kT = 10 eV": {"value": 1.6e-13, "with_the_methods'_highest_and_lowest_ionisation_energies": [1.6e-13, 1.7e-13]}}, "on_G₀W₀'s_levels": {"G₀W₀_levels_[binding_eV,kinetic_eV,electrons,make-up]": [[10.7, 25.4, 4, "99% Cl 3p"], [10.8, 38.7, 2, "40% N 2p, 35% Cl 3p"], [11.3, 27.2, 2, "91% Cl 3p"], [11.7, 25.0, 2, "97% Cl 3p"], [12.1, 23.9, 8, "94% Cl 3p"], [13.4, 23.2, 2, "57% Cl 3p"], [13.9, 34.2, 4, "40% C 2p, 21% H 1s"], [14.2, 23.2, 4, "56% Cl 3p"], [14.3, 29.7, 2, "56% C 2p, 40% H 1s"], [15.1, 26.4, 4, "49% C 2p, 27% H 1s"], [17.0, 31.7, 4, "48% C 2p, 23% H 1s"], [17.1, 22.5, 2, "31% C 2p, 23% Cl 3p"], [18.1, 21.4, 2, "27% Cl 3p"], [21.0, 38.1, 2, "34% H 1s, 23% C 2s"], [23.8, 37.8, 4, "46% C 2s, 29% H 1s"], [24.0, 15.0, 2, "89% Cl 3s"], [25.0, 14.7, 4, "84% Cl 3s"], [25.9, 12.5, 2, "73% Cl 3s, 20% Ge 4s"], [29.9, 46.3, 2, "43% N 2s, 24% C 2s"], [280.9, 435.5, 6, "99% C 1s", "DFT's"], [394.4, 601.5, 2, "100% N 1s", "DFT's"]], "BEB_cross_section_Å²": {"12 eV": 0.566, "15 eV": 3.78, "20 eV": 10.4, "30 eV": 19.7, "50 eV": 27.0, "70 eV": 28.2, "100 eV": 27.1, "200 eV": 21.0, "500 eV": 12.0, "1000 eV": 7.23}, "its_peak": {"eV": 70, "Å²": 28.2}, "BEB_rate_coefficient_for_Maxwellian_electrons_m³_per_s": {"kT = 2 eV": 5.3e-16, "kT = 3 eV": 5e-15, "kT = 5 eV": 3.6e-14, "kT = 10 eV": 2e-13}, "agreement": "Its first level, at 10.66 eV, is 2% above ωB97M-V's vertical ionisation energy without its spin–orbit shift. Its peak is 13% above that on Hartree–Fock's levels, and its rate at kT = 3 eV is 30% above theirs."}, "in_ωB97M-V": {"dipole_moment_D": 6.31, "mean_polarisability_Å³": 19.8}, "atoms_in_ωB97X-D3(BJ)_Å": "Ge 0.000 0.000 0.000; Cl -1.542 -0.374 -1.455; Cl 1.959 -0.840 -0.298; Cl 0.531 1.963 -0.807; Cl -0.542 0.750 1.944; C -1.971 -2.105 1.284; N -0.556 -2.084 0.854; C 0.294 -2.407 2.020; C -0.361 -3.130 -0.174; H -2.620 -1.886 0.429; H -2.223 -3.102 1.685; H -2.132 -1.352 2.063; H 0.019 -3.399 2.417; H 1.347 -2.419 1.718; H 0.152 -1.653 2.802; H 0.686 -3.144 -0.493; H -1.000 -2.922 -1.039; H -0.627 -4.116 0.245", "run_times": ["ωB97X-D3(BJ) relaxations of a neutral species, with its vibrations, and its single points in four functionals and with spin–orbit coupling, and its ions at that structure, its Hartree–Fock orbitals and its dipole in small fields, in PySCF (18 atoms): 1,525 s on 8 vCPUs (AMD EPYC).", "ωB97X-D3(BJ) single points of a neutral and its cation, with the neutral's Hartree–Fock orbitals and G0W0 levels, in PySCF (18 atoms): 364 s on 8 vCPUs (Intel Xeon)."]}